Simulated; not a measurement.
{"formula": "TlBi2InO6", "space_group": "R3", "property": "Bader charges", "method": {"name": "r²SCAN, with Bader's analysis of the density", "program": "our DFT code", "known_error": "In our tests on over 100 crystals, our DFT code's and VASP's mean charges of an element differed by 0.01 e in the median, and by about 0.3 e at most, in perchlorates, where our DFT code's match a calculation with all the electrons."}, "notes": ["A Bader charge is not an oxidation state: in a salt it's usually smaller, and in an alloy it also counts how the atoms share the space.", "Our own script averages the atoms' charges, and gives any maximum of the density on a bond between two like atoms of a non-metal or metalloid to those atoms.", "The values leave out spin–orbit coupling.", "The remaining notes are on the crystal's structure and ground state.", "The gap in r²SCAN is typically 20 to 30% too narrow, by our tests."], "values": {"mean_charges_e": {"Tl": 1.59, "Bi": 1.92, "In": 1.94, "O": -1.23}, "mean_basin_volumes_Å3": {"Tl": 16.4, "Bi": 19.4, "In": 12.4, "O": 13.8}}, "structure": {"cell": {"a": 5.945, "c": 14.745}, "sites": [["Tl", "3a", 0, 0, 0], ["Bi", "3a", 0, 0, 0.22], ["Bi", "3a", 0, 0, 0.7241], ["In", "3a", 0, 0, 0.5068], ["O", "9b", 0.0315, 0.613, 0.7839], ["O", "9b", 0.0403, 0.2844, 0.6158]], "relaxed_in": "r²SCAN", "starting_structure": "a calculated one from the Alexandria database"}, "ground_state": {"method": "r²SCAN", "program": "our DFT code", "energy_above_hull_meV_per_atom": 35, "magnetic_order": "none"}, "run_times": {"this_property": ["Our DFT code, r²SCAN single point with Bader charges (10 atoms, 320 k-points): 22 s on 4 vCPUs (Intel Xeon)."]}}